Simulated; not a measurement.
{"formula": "Na5CuO4", "space_group": "P4/nmm", "property": "Bader charges", "method": {"name": "r²SCAN, with Bader's analysis of the density", "program": "our DFT code", "known_error": "In our tests on over 100 crystals, our DFT code's and VASP's mean charges of an element differed by 0.01 e in the median, and by about 0.3 e at most, in perchlorates, where our DFT code's match a calculation with all the electrons."}, "notes": ["A Bader charge is not an oxidation state: in a salt it's usually smaller, and in an alloy it also counts how the atoms share the space.", "Our own script averages the atoms' charges, and gives any maximum of the density on a bond between two like atoms of a non-metal or metalloid to those atoms.", "The remaining notes are on the crystal's structure and ground state.", "In our tests on oxides and fluorides of Cu or Ag that is beyond divalent, the gap in r²SCAN was typically 45 to 65% narrower than HSE06's, which may itself be too wide."], "caution": "The crystal's structure or ground state is in some doubt; see the notes after the results.", "values": {"mean_charges_e": {"Na": 0.85, "Cu": 1.03, "O": -1.32}, "mean_basin_volumes_Å3": {"Na": 8.1, "Cu": 11.5, "O": 17.1}}, "structure": {"origin_choice": 2, "cell": {"a": 7.962, "c": 3.805}, "sites": [["Na", "2a", 0.75, 0.25, 0], ["Na", "8j", 0.065, 0.065, 0.2587], ["Cu", "2c", 0.25, 0.25, 0.763], ["O", "8i", 0.25, 0.0176, 0.7627]], "relaxed_in": "r²SCAN", "starting_structure": "a calculated one from the Alexandria database"}, "ground_state": {"method": "r²SCAN", "program": "our DFT code", "energy_above_hull_meV_per_atom": 50, "magnetic_order": "none"}, "notes_on_the_results": {"notes": ["The remaining notes are on the crystal's structure and ground state.", "Learned potentials relaxed some other structures of this formula and put them higher, and DFT didn't calculate them, so one may still be lower."]}, "run_times": {"this_property": ["Our DFT code, r²SCAN single point with Bader charges (20 atoms, 160 k-points): 26 s on 4 vCPUs (Intel Xeon)."]}}